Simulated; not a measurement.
{"material": "amorphous Ta₇₈Nb₁₂Hf₁₀ oxide", "nominal_atomic_percent": {"Hf": 2.9, "Nb": 3.48, "O": 71.01, "Ta": 22.61}, "how_its_cells_were_made": "The learned potential PET-MAD-S 1.6 cooled 6 melts of about 100 atoms (starting temperature 4300 to 4500 K) at 95 to 99 K/ps, with its pressure corrected to DFT's, to 45% of their starting temperature, and then to 300 K in a few ps. VASP, in r²SCAN+rVV10 without spin, then relaxed each glass's atoms and volume at 0 K. Springs kept the hot anions from pairing. So fast a quench leaves more disorder than a real glass has, and the composition may really crystallise or unmix.", "cell": "Number 5 of 6. One cell's values scatter about the glass's.", "atoms_in_the_cell": {"Hf": 3, "Nb": 3, "O": 71, "Ta": 23}, "structure": {"method": "A learned potential's quench, last relaxed in r²SCAN+rVV10 by our DFT code.", "cubic_cell_side_angstrom": 10.997, "positions_angstrom": {"Hf": [[10.38, 10.37, 6.24], [5.01, 8.86, 5.49], [2.73, 3.13, 2.13]], "Nb": [[3.09, 7.69, 8.61], [9.27, 0.12, 2.71], [6.09, 7.99, 0.92]], "O": [[2.68, 4.68, 6.47], [3.64, 5.01, 1.49], [1.89, 1.27, 2.18], [3.73, 5.82, 8.64], [5.91, 1.44, 1.66], [8.41, 0.29, 0.66], [8.36, 4.59, 2.9], [8.3, 6.07, 5.35], [0.89, 3.71, 1.26], [2.01, 2.37, 8.56], [10.13, 0.07, 4.32], [4.38, 7.52, 1.69], [2.87, 10.03, 5.0], [9.56, 9.31, 1.94], [6.17, 6.06, 7.73], [0.51, 9.1, 5.24], [1.38, 6.74, 5.1], [4.15, 2.12, 3.39], [3.57, 2.94, 0.27], [8.07, 4.84, 9.52], [1.57, 9.41, 2.54], [9.28, 7.02, 2.94], [6.64, 7.73, 4.94], [10.61, 3.51, 8.89], [6.08, 8.18, 9.77], [4.61, 3.58, 9.27], [0.13, 4.15, 6.32], [4.23, 1.57, 7.52], [9.65, 8.6, 10.34], [9.59, 3.36, 0.17], [10.37, 1.35, 6.8], [9.77, 1.99, 2.43], [7.79, 2.87, 7.67], [9.45, 1.22, 9.25], [1.28, 8.05, 8.45], [2.78, 4.53, 3.73], [4.47, 10.21, 6.94], [6.41, 8.7, 7.18], [8.67, 9.35, 5.9], [0.1, 4.3, 3.7], [3.86, 7.52, 6.85], [10.05, 9.79, 8.28], [7.13, 2.24, 10.3], [5.09, 0.53, 9.8], [2.46, 0.8, 10.5], [3.94, 9.24, 9.07], [4.68, 5.74, 5.03], [8.29, 7.45, 8.43], [5.25, 10.47, 4.22], [5.56, 5.85, 10.7], [5.32, 3.73, 6.7], [10.94, 10.86, 0.24], [1.94, 4.7, 10.11], [1.52, 10.69, 7.28], [10.64, 6.15, 9.55], [6.98, 7.95, 2.49], [10.04, 7.38, 6.82], [3.84, 7.88, 4.15], [2.15, 6.93, 2.75], [7.57, 0.28, 3.25], [5.94, 9.82, 0.86], [7.89, 7.07, 0.29], [10.21, 5.58, 1.04], [5.9, 5.68, 2.86], [1.93, 1.97, 5.91], [7.43, 10.33, 9.65], [0.56, 7.74, 0.69], [6.61, 0.35, 7.54], [3.01, 6.97, 10.54], [2.96, 9.56, 0.52], [6.51, 1.93, 5.1]], "Ta": [[8.04, 7.69, 6.43], [4.09, 6.07, 3.21], [8.62, 2.99, 9.45], [1.36, 4.94, 5.06], [1.89, 8.51, 4.18], [6.26, 2.08, 6.94], [0.61, 2.61, 7.25], [6.57, 0.59, 0.16], [9.65, 7.57, 1.12], [4.44, 5.34, 6.82], [0.12, 4.56, 10.51], [7.65, 6.32, 3.58], [5.78, 9.85, 8.56], [6.96, 6.35, 9.4], [10.36, 7.77, 8.6], [2.9, 0.35, 6.4], [5.71, 1.11, 3.57], [9.39, 10.55, 10.04], [3.84, 4.88, 10.51], [2.38, 7.88, 1.09], [9.98, 3.85, 2.23], [3.63, 1.93, 9.43], [1.68, 10.94, 0.93]]}}, "density": {"method": "The volume that VASP's r²SCAN+rVV10 gave after the learned potential's quench.", "known_error": "It was 4% from the measured density (root mean square) in 45 oxide glasses and dense films.", "g_per_cm3": 7.63}, "thermal_conductivity": {"method": "Calculated by the harmonic theory of Allen and Feldman, in r²SCAN+rVV10 without spin, by our plane-wave PAW DFT code. That relaxed the cell's atoms again at its volume, to 0.003 eV/Å, and found its force constants by perturbation theory, at 500 eV and Γ. They were interpolated to 4×4×4 wavevectors, with the long-ranged forces of the Born charges. A mode's diffusivity sums its couplings to the others by the heat flux, and we gave that sum's delta function a Gaussian's standard deviation of 1.1 meV, which is four spacings of the lower half of the modes. The modes have Bose–Einstein statistics, and the structure is frozen at every temperature. Anharmonicity, the long free paths of sound waves, any electrons' heat and a film's interfaces are left out.", "known_error": "It usually reads low, and it failed its check on films. For about 55 bulk oxide glasses at room temperature, it gave a median 0.8 of the measured value, and 0.65 to 1.1 for eight in ten. About a quarter of those were measured as diffusivities, which we multiplied by our own heat capacities. For 19 oxide and nitride films the median was 0.8 too, but that range was 0.5 to 1.6, and it predicted the changes between one laboratory's films no better than assuming none. In–Zn and In–Ga–Zn oxides read 0.45 to 0.75, and no oxide of Hf or Zr could be checked. Other temperatures are nearly unchecked, and the cold values can be much lower still, as Si₃N₄'s was at 100 K.", "at_300_k_w_per_m_k": 0.788, "along_x_y_and_z_at_300_k_w_per_m_k": [0.765, 0.819, 0.779], "by_temperature_w_per_m_k": {"100 K": 0.397, "150 K": 0.544, "200 K": 0.65, "250 K": 0.729, "300 K": 0.788, "400 K": 0.865, "500 K": 0.91, "600 K": 0.938}}, "dielectric_response": {"method": "Perturbation theory in r²SCAN+rVV10 by our DFT code, on a shifted 2×2×2 mesh, with the ions' part from the harmonic modes at Γ. One soft mode can dominate that part in a cell.", "known_error": "These weren't themselves checked against measurements. In 356 oxide cells both constants were a median 2% above those of a method in VASP, whose static constant erred by about 25% against measured oxides. That one was 1.6 to 1.8 times too high for five of nine films with much La or Zr, and only 0.4 to 0.6 of the four highest measured constants, those of Nb₂O₅, SrTa₂O₆, LaLuO₃ and a bismuth borate.", "electronic_dielectric_constant": 4.57, "static_dielectric_constant": 21.1, "mean_born_charges_e": {"Hf": 5.67, "Nb": 5.79, "O": -2.57, "Ta": 6.42}}, "run_times": ["r²SCAN+rVV10 relaxation, perturbation theory with a field and Allen–Feldman sums in our DFT code (100 atoms): 618 s on 16 vCPUs (AMD EPYC)."]}